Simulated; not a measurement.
{"material": "CuPd(110) on MoO₂(−101) (tugarinovite structure)", "family": "metal films on metallic oxides", "design": {"metal": "CuPd(110)", "substrate": "MoO2(-101)"}, "interface": "CuPd(110) on MoO₂(−101) (tugarinovite structure)", "metal_structure": "caesium chloride", "model": "A clean film on a clean face, at 0 K. It is strained to a common cell with at least six of its atoms to a layer, and never to a smaller one or a multiple of that, even where the two lattices match, so it usually meets the face at many different sites. The work of adhesion is the work to part them, or twice the metal's surface energy if that is less. The contact angle follows from it by the Young–Dupré equation.", "method": "r²SCAN+rVV10 with PAW at 450 eV, in the DFT code. The learned potential PET-MAD searched for the face's reconstruction and the film's placing, and DFT relaxed the lowest that it found, with the ceramic's lower half held and the film's outer layers rigid. There is no dipole correction. Each material's crystal and surface energy, and an insulator's band edges, were calculated once beforehand, and aren't among this design's timed runs.", "check_against_measurements": {"summary": "No measurement of wetting was found for these crystals, so the values are unchecked. On insulating oxides and halides, the same method's changes were 0.73 J/m² off, against 0.84 for predicting none.", "properties": {}}, "known_limit": "There is no Hubbard U, and no spin unless the metal is a magnet, so the oxide's metal ions at the cut face may be poorly described.", "warnings": ["The film is perfectly ordered, and none of its elements is let gather at a face. Its contact angle is only formal."], "work_of_adhesion_J_per_m2": 1.33, "work_to_part_J_per_m2": 1.33, "work_to_part_before_sides_relax_J_per_m2": 2.24, "work_to_part_by_PET_MAD_J_per_m2": 0.53, "given_back_as_sides_relax_J_per_m2": {"film": 0.11, "ceramic": 0.8}, "contact_angle_degrees": 109, "metal_surface_energy_J_per_m2": 1.95, "ceramic_surface_energy_mean_of_both_faces_J_per_m2": 2.04, "first_layer_above_highest_ceramic_atom_angstrom": 1.66, "first_layer_to_nearest_ceramic_atom": {"Cu–O": {"least_angstrom": 1.88, "mean_angstrom": 2.34, "film_atoms": 9, "film_atoms_near_the_least": 6, "near_means_within_angstrom": 0.35}, "Cu–Mo": {"least_angstrom": 2.73, "mean_angstrom": 3.03, "film_atoms": 9, "film_atoms_near_the_least": 5, "near_means_within_angstrom": 0.35}, "Pd–O": {"least_angstrom": 2.02, "mean_angstrom": 2.42, "film_atoms": 9, "film_atoms_near_the_least": 6, "near_means_within_angstrom": 0.35}, "Pd–Mo": {"least_angstrom": 2.66, "mean_angstrom": 3.06, "film_atoms": 9, "film_atoms_near_the_least": 4, "near_means_within_angstrom": 0.35}}, "in_the_top_angstrom_of_a_cell_of_the_bare_face": "2 O", "area_angstrom2": 108.2, "film_principal_strains": [0.0035, -0.0371], "angle_as_laid_between_film_shortest_in_plane_bond_and_face_shortest_repeat_degrees": 29.8, "k_mesh": [3, 3, 1], "crystals": ["MoO₂ is indexed in P21/c, with a = 5.522 Å, b = 4.864 Å, c = 5.625 Å, β = 120.2°, as DFT relaxed it. It started from the Materials Project's entry mp-559140, which PET-MAD relaxed first.", "CuPd is indexed in Pm-3m, with a = 2.966 Å, as DFT relaxed it. It started from the Crystallography Open Database's entry 9008813, which PET-MAD relaxed first."], "structure_relaxed_by_PET_MAD": {"cell_angstrom": [[0.0, -9.727, 0.0], [11.121, -4.864, 0.0], [0.0, 0.0, 28.702]], "elements": ["O", "O", "O", "O", "O", "O", "O", "O", "Mo", "Mo", "Mo", "Mo", "Mo", "Mo", "Mo", "Mo", "O", "O", "O", "O", "O", "O", "O", "O", "O", "O", "O", "O", "O", "O", "O", "O", "Mo", "Mo", "Mo", "Mo", "Mo", "Mo", "Mo", "Mo", "O", "O", "O", "O", "O", "O", "O", "O", "O", "O", "O", "O", "O", "O", "O", "O", "Mo", "Mo", "Mo", "Mo", "Mo", "Mo", "Mo", "Mo", "O", "O", "O", "O", "O", "O", "O", "O", "O", "O", "O", "O", "O", "O", "O", "O", "Mo", "Mo", "Mo", "Mo", "Mo", "Mo", "Mo", "Mo", "O", "O", "O", "O", "O", "O", "O", "O", "Pd", "Pd", "Pd", "Pd", "Pd", "Pd", "Pd", "Pd", "Pd", "Cu", "Cu", "Cu", "Cu", "Cu", "Cu", "Cu", "Cu", "Cu", "Pd", "Pd", "Pd", "Pd", "Pd", "Pd", "Pd", "Pd", "Pd", "Cu", "Cu", "Cu", "Cu", "Cu", "Cu", "Cu", "Cu", "Cu", "Pd", "Pd", "Pd", "Pd", "Pd", "Pd", "Pd", "Pd", "Pd", "Cu", "Cu", "Cu", "Cu", "Cu", "Cu", "Cu", "Cu", "Cu", "Pd", "Pd", "Pd", "Pd", "Pd", "Pd", "Pd", "Pd", "Pd", "Cu", "Cu", "Cu", "Cu", "Cu", "Cu", "Cu", "Cu", "Cu"], "positions_angstrom": [[4.105, -4.677, 5.5], [4.105, -9.541, 5.5], [9.666, -4.677, 5.5], [9.666, -9.541, 5.5], [1.207, -5.668, 5.898], [1.207, -0.804, 5.898], [6.768, -5.668, 5.898], [6.768, -10.532, 5.898], [2.716, -9.749, 6.731], [2.716, -4.885, 6.731], [8.277, -9.749, 6.731], [8.277, -4.885, 6.731], [5.329, -4.954, 6.943], [5.329, -9.817, 6.943], [10.89, -4.954, 6.943], [10.89, -9.817, 6.943], [1.23, -8.696, 7.688], [1.23, -3.832, 7.688], [6.791, -8.696, 7.688], [6.791, -3.832, 7.688], [3.969, -8.664, 7.896], [3.969, -3.801, 7.896], [9.53, -8.664, 7.896], [9.53, -13.528, 7.896], [2.64, -6.21, 8.111], [2.64, -1.346, 8.111], [8.201, -6.21, 8.111], [8.201, -11.074, 8.111], [5.309, -6.343, 8.22], [5.309, -11.206, 8.22], [10.87, -6.343, 8.22], [10.87, -11.206, 8.22], [1.336, -7.294, 9.199], [1.336, -2.431, 9.199], [6.897, -7.294, 9.199], [6.897, -12.158, 9.199], [3.806, -7.274, 9.308], [3.806, -2.411, 9.308], [9.366, -7.274, 9.308], [9.366, -12.138, 9.308], [5.382, -8.248, 10.226], [5.382, -3.384, 10.226], [10.943, -8.248, 10.226], [10.943, -13.112, 10.226], [2.522, -8.349, 10.389], [2.522, -3.485, 10.389], [8.082, -8.349, 10.389], [8.082, -13.213, 10.389], [1.184, -5.917, 10.517], [1.184, -1.054, 10.517], [6.745, -5.917, 10.517], [6.745, -10.781, 10.517], [3.887, -5.835, 10.717], [3.892, -10.7, 10.714], [9.452, -5.836, 10.718], [9.449, -10.702, 10.723], [5.462, -9.692, 11.603], [5.457, -4.816, 11.6], [11.016, -9.677, 11.604], [11.026, -4.813, 11.602], [2.373, -4.887, 11.75], [2.375, -9.751, 11.75], [7.931, -4.886, 11.738], [7.939, -9.75, 11.747], [3.968, -8.683, 12.595], [3.967, -3.806, 12.59], [9.512, -8.671, 12.622], [9.518, -13.531, 12.578], [1.11, -8.555, 12.722], [1.09, -3.686, 12.715], [6.664, -8.559, 12.732], [6.661, -3.714, 12.745], [5.271, -6.144, 13.067], [5.298, -11.04, 13.039], [10.846, -6.136, 13.07], [10.852, -10.992, 13.08], [2.487, -6.216, 13.281], [2.476, -1.347, 13.281], [8.026, -6.196, 13.282], [8.026, -11.077, 13.284], [3.998, -7.406, 14.008], [4.008, -2.529, 14.005], [9.57, -7.357, 14.008], [9.563, -12.254, 13.98], [0.902, -7.277, 14.191], [0.913, -2.433, 14.17], [6.466, -7.286, 14.15], [6.476, -12.169, 14.191], [2.518, -8.226, 14.987], [2.507, -3.388, 14.908], [8.057, -8.097, 15.09], [8.102, -13.055, 15.064], [5.277, -8.637, 14.982], [5.225, -13.421, 15.077], [10.785, -8.551, 15.021], [10.787, -13.447, 14.941], [8.232, -19.165, 16.868], [4.934, -17.44, 16.873], [12.173, -20.73, 16.716], [9.936, -16.247, 16.754], [5.935, -14.826, 16.774], [2.242, -13.138, 16.946], [7.27, -11.978, 16.905], [3.585, -10.432, 16.924], [10.94, -13.653, 16.96], [10.77, -18.649, 16.864], [7.471, -16.767, 16.748], [3.496, -15.346, 16.861], [12.318, -15.741, 16.78], [8.411, -14.242, 16.694], [4.789, -12.586, 16.838], [9.731, -21.143, 16.896], [5.874, -19.903, 15.971], [2.391, -17.982, 16.89], [10.349, -19.844, 19.02], [6.656, -18.244, 18.959], [2.953, -16.634, 18.993], [11.606, -17.18, 18.956], [7.89, -15.521, 18.911], [4.151, -13.933, 18.982], [9.099, -12.873, 18.973], [5.456, -11.182, 18.895], [1.7, -9.584, 18.986], [9.123, -17.68, 18.874], [5.425, -16.075, 18.967], [1.685, -14.508, 18.977], [10.357, -15.025, 19.018], [6.605, -13.402, 18.951], [2.965, -11.749, 19.005], [7.908, -20.407, 19.023], [4.182, -18.778, 18.998], [11.591, -21.993, 18.979], [8.516, -19.059, 21.105], [4.809, -17.438, 21.105], [12.223, -20.68, 21.105], [9.752, -16.357, 21.105], [6.045, -14.736, 21.105], [2.338, -13.115, 21.105], [7.28, -12.034, 21.105], [3.573, -10.413, 21.105], [10.988, -13.655, 21.105], [10.988, -18.519, 21.105], [7.28, -16.898, 21.105], [3.573, -15.276, 21.105], [12.223, -15.817, 21.105], [8.516, -14.196, 21.105], [4.809, -12.574, 21.105], [9.752, -21.221, 21.105], [6.045, -19.6, 21.105], [2.338, -17.978, 21.105], [10.37, -19.87, 23.202], [6.663, -18.249, 23.202], [2.955, -16.627, 23.202], [11.605, -17.168, 23.202], [7.898, -15.547, 23.202], [4.191, -13.925, 23.202], [9.134, -12.844, 23.202], [5.427, -11.223, 23.202], [1.72, -9.602, 23.202], [9.134, -17.708, 23.202], [5.427, -16.087, 23.202], [1.72, -14.466, 23.202], [10.37, -15.006, 23.202], [6.663, -13.385, 23.202], [2.955, -11.764, 23.202], [7.898, -20.41, 23.202], [4.191, -18.789, 23.202], [11.605, -22.032, 23.202]]}, "structure_relaxed_by_DFT": {"cell_angstrom": [[0.0, -9.727, 0.0], [11.121, -4.864, 0.0], [0.0, 0.0, 28.702]], "elements": ["O", "O", "O", "O", "O", "O", "O", "O", "Mo", "Mo", "Mo", "Mo", "Mo", "Mo", "Mo", "Mo", "O", "O", "O", "O", "O", "O", "O", "O", "O", "O", "O", "O", "O", "O", "O", "O", "Mo", "Mo", "Mo", "Mo", "Mo", "Mo", "Mo", "Mo", "O", "O", "O", "O", "O", "O", "O", "O", "O", "O", "O", "O", "O", "O", "O", "O", "Mo", "Mo", "Mo", "Mo", "Mo", "Mo", "Mo", "Mo", "O", "O", "O", "O", "O", "O", "O", "O", "O", "O", "O", "O", "O", "O", "O", "O", "Mo", "Mo", "Mo", "Mo", "Mo", "Mo", "Mo", "Mo", "O", "O", "O", "O", "O", "O", "O", "O", "Pd", "Pd", "Pd", "Pd", "Pd", "Pd", "Pd", "Pd", "Pd", "Cu", "Cu", "Cu", "Cu", "Cu", "Cu", "Cu", "Cu", "Cu", "Pd", "Pd", "Pd", "Pd", "Pd", "Pd", "Pd", "Pd", "Pd", "Cu", "Cu", "Cu", "Cu", "Cu", "Cu", "Cu", "Cu", "Cu", "Pd", "Pd", "Pd", "Pd", "Pd", "Pd", "Pd", "Pd", "Pd", "Cu", "Cu", "Cu", "Cu", "Cu", "Cu", "Cu", "Cu", "Cu", "Pd", "Pd", "Pd", "Pd", "Pd", "Pd", "Pd", "Pd", "Pd", "Cu", "Cu", "Cu", "Cu", "Cu", "Cu", "Cu", "Cu", "Cu"], "positions_angstrom": [[4.105, -4.677, 5.5], [4.105, -9.541, 5.5], [9.666, -4.677, 5.5], [9.666, -9.541, 5.5], [1.207, -5.668, 5.898], [1.207, -0.804, 5.898], [6.768, -5.668, 5.898], [6.768, -10.532, 5.898], [2.716, -9.749, 6.731], [2.716, -4.885, 6.731], [8.277, -9.749, 6.731], [8.277, -4.885, 6.731], [5.329, -4.954, 6.943], [5.329, -9.817, 6.943], [10.89, -4.954, 6.943], [10.89, -9.817, 6.943], [1.23, -8.696, 7.688], [1.23, -3.832, 7.688], [6.791, -8.696, 7.688], [6.791, -3.832, 7.688], [3.969, -8.664, 7.896], [3.969, -3.801, 7.896], [9.53, -8.664, 7.896], [9.53, -13.528, 7.896], [2.64, -6.21, 8.111], [2.64, -1.346, 8.111], [8.201, -6.21, 8.111], [8.201, -11.074, 8.111], [5.309, -6.343, 8.22], [5.309, -11.206, 8.22], [10.87, -6.343, 8.22], [10.87, -11.206, 8.22], [1.336, -7.294, 9.199], [1.336, -2.431, 9.199], [6.897, -7.294, 9.199], [6.897, -12.158, 9.199], [3.806, -7.274, 9.308], [3.806, -2.411, 9.308], [9.366, -7.274, 9.308], [9.366, -12.138, 9.308], [5.382, -8.248, 10.226], [5.382, -3.384, 10.226], [10.943, -8.248, 10.226], [10.943, -13.112, 10.226], [2.522, -8.349, 10.389], [2.522, -3.485, 10.389], [8.082, -8.349, 10.389], [8.082, -13.213, 10.389], [1.184, -5.917, 10.517], [1.184, -1.054, 10.517], [6.745, -5.917, 10.517], [6.745, -10.781, 10.517], [3.887, -5.839, 10.708], [3.891, -10.705, 10.706], [9.448, -5.842, 10.716], [9.444, -10.707, 10.716], [5.466, -9.693, 11.602], [5.452, -4.821, 11.6], [11.016, -9.683, 11.607], [11.022, -4.825, 11.608], [2.366, -4.878, 11.745], [2.368, -9.751, 11.744], [7.924, -4.88, 11.739], [7.932, -9.744, 11.749], [3.96, -8.684, 12.556], [3.96, -3.809, 12.556], [9.503, -8.68, 12.586], [9.505, -13.537, 12.546], [1.115, -8.539, 12.675], [1.092, -3.662, 12.661], [6.663, -8.545, 12.707], [6.654, -3.7, 12.719], [5.254, -6.149, 13.048], [5.274, -11.016, 13.041], [10.848, -6.141, 13.071], [10.837, -11.003, 13.058], [2.458, -6.241, 13.235], [2.458, -1.366, 13.239], [7.997, -6.212, 13.25], [7.992, -11.089, 13.247], [3.969, -7.424, 13.971], [3.981, -2.53, 13.986], [9.547, -7.362, 13.992], [9.545, -12.26, 13.971], [0.862, -7.285, 14.189], [0.874, -2.446, 14.198], [6.415, -7.276, 14.162], [6.429, -12.157, 14.168], [2.494, -8.31, 14.87], [2.481, -3.53, 14.762], [8.033, -8.169, 14.99], [8.074, -13.148, 14.947], [5.274, -8.719, 14.903], [5.22, -13.498, 14.99], [10.801, -8.694, 14.866], [10.794, -13.567, 14.782], [8.406, -19.184, 16.738], [4.917, -17.41, 16.695], [12.264, -20.72, 16.571], [9.946, -16.31, 16.589], [5.997, -14.866, 16.602], [2.327, -13.106, 16.775], [7.389, -12.012, 16.741], [3.576, -10.491, 16.683], [10.953, -13.692, 16.787], [10.912, -18.616, 16.728], [7.5, -16.836, 16.659], [3.551, -15.312, 16.734], [12.313, -15.765, 16.618], [8.449, -14.313, 16.55], [4.893, -12.584, 16.685], [9.845, -21.185, 16.697], [5.958, -19.81, 16.171], [2.399, -18.018, 16.756], [10.37, -19.858, 18.829], [6.663, -18.267, 18.759], [2.976, -16.649, 18.819], [11.638, -17.183, 18.793], [7.901, -15.527, 18.757], [4.191, -13.925, 18.809], [9.136, -12.876, 18.794], [5.475, -11.192, 18.71], [1.708, -9.611, 18.814], [9.144, -17.681, 18.734], [5.442, -16.084, 18.796], [1.724, -14.508, 18.802], [10.365, -15.045, 18.841], [6.642, -13.401, 18.772], [2.992, -11.749, 18.833], [7.923, -20.423, 18.855], [4.188, -18.808, 18.781], [11.617, -22.009, 18.795], [8.517, -19.062, 20.915], [4.809, -17.44, 20.915], [12.224, -20.683, 20.915], [9.752, -16.36, 20.915], [6.045, -14.738, 20.915], [2.338, -13.117, 20.915], [7.281, -12.036, 20.915], [3.574, -10.415, 20.915], [10.988, -13.658, 20.915], [10.988, -18.521, 20.915], [7.281, -16.9, 20.915], [3.574, -15.279, 20.915], [12.224, -15.819, 20.915], [8.516, -14.198, 20.915], [4.809, -12.577, 20.915], [9.752, -21.223, 20.915], [6.045, -19.602, 20.915], [2.338, -17.981, 20.915], [10.37, -19.872, 23.012], [6.663, -18.251, 23.012], [2.956, -16.63, 23.012], [11.606, -17.17, 23.012], [7.899, -15.549, 23.012], [4.192, -13.928, 23.012], [9.134, -12.847, 23.012], [5.427, -11.226, 23.012], [1.72, -9.604, 23.012], [9.134, -17.711, 23.012], [5.427, -16.09, 23.012], [1.72, -14.468, 23.012], [10.37, -15.009, 23.012], [6.663, -13.387, 23.012], [2.956, -11.766, 23.012], [7.899, -20.413, 23.012], [4.192, -18.792, 23.012], [11.606, -22.034, 23.012]]}, "run_times": ["search of a film's placings with PET-MAD (168 atoms): 260 s on 16 vCPUs (AMD EPYC).", "r²SCAN+rVV10 relaxation of a slab, 6 runs (72 to 168 atoms): 118 to 1,944 s each on 16 vCPUs (AMD EPYC, Intel Xeon)."]}